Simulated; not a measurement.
{"formula": "Hf2Ir6B", "space_group": "Fm-3m", "property": "Mössbauer parameters", "of": {"nucleus": "193Ir"}, "method": {"name": "r²SCAN", "program": "dft", "known_error": "These runs use's own PAW data, which differ from the ground state's."}, "notes": ["Spin–orbit coupling is left out, which can move the gradients at and beside Hf and Ir. In our tests it moved some heavy elements' by next to nothing, and Bi's in Bi₂Se₃ by over half."], "structure": {"cell": {"a": 8.047}, "sites": [["Hf", "8c", 0.25, 0.25, 0.25], ["Ir", "24e", 0.2576, 0, 0], ["B", "4a", 0, 0, 0]], "relaxed_in": "r²SCAN", "starting_structure": "a calculated one from the Open Quantum Materials Database"}, "values": {"sites": {"Ir": {"isomer_shift_mm_per_s": 0.13, "quadrupole_splitting_mm_per_s": -0.59, "Vzz_1e21_V_per_m2": -3.81, "asymmetry": 0, "Vzz_axis": "along ⟨100⟩ (towards a neighbouring B)"}}}, "ground_state": {"method": "r²SCAN", "program": "dft", "energy_above_hull_meV_per_atom": 0, "magnetic_order": "none"}, "notes_on_the_results": {"notes": ["The parameters are for atoms at rest. Velocities are for the γ ray of 73 keV. The splitting has the sign of eQVzz, for the ground level's tabulated quadrupole moment Q of +751 mb (Stone, IAEA, INDC(NDS)-0833, 2021).", "By Löwdin's projections in the DFT code, Ir's d orbitals hold 7.93 electrons, and dxy + dx²−y² − (dxz + dyz)/2 − dz² is +0.22, with z along the axis of Vzz. These counts move charge from anions to cations, so they compare only between sites with like neighbours, and to about 0.03 electron. A positive imbalance makes Vzz more positive, but uneven p orbitals, which aren't counted, often outweigh it.", "The isomer shift is against Ir metal, from the density at the nucleus by a straight line that is fitted to the measured shifts of 7 sites. So few sites make the known error itself unsure, and five of them are complex ions, which we calculated in salts of our own choice."]}, "run_times": {"this_property": ["r²SCAN single point with electric field gradients (9 atoms, 15×15×15 k-mesh): 23 s on 4 vCPUs (Intel Xeon).", "r²SCAN single point with electric field gradients on a coarser k-mesh as a check (9 atoms, 11×11×11 k-mesh): 28 s on 4 vCPUs (Intel Xeon).", "r²SCAN single point (9 atoms, 9×9×9 k-mesh): 11 s on 4 vCPUs (AMD EPYC).", "Together these used 4.1 vCPU-minutes."]}}